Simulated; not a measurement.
{"formula": "C14H8S4", "space_group": "P-1", "property": "Bader charges", "method": {"name": "r²SCAN+rVV10, with Bader's analysis of the density", "program": "our DFT code", "known_error": "In our tests on over 100 crystals, our DFT code's and VASP's mean charges of an element differed by 0.01 e in the median, and by about 0.3 e at most, in perchlorates, where our DFT code's match a calculation with all the electrons."}, "notes": ["Sites are numbered by element in the order of the structure's list, and are given only where an element's atoms differ by 0.05 e or more.", "A Bader charge is not an oxidation state: in a salt it's usually smaller, and in an alloy it also counts how the atoms share the space.", "Our own script averages the atoms' charges, and gives any maximum of the density on a bond between two like atoms of a non-metal or metalloid to those atoms.", "The remaining notes are on the crystal's structure and ground state.", "In a crystal of molecules, the gap in r²SCAN+rVV10 was typically 35 to 45% narrower than by G₀W₀ in our tests."], "values": {"mean_charges_e": {"C": -0.1, "H": 0.07, "S": 0.23}, "charges_of_unlike_sites_e": {"C1": -0.28, "C2": -0.03, "C3": -0.19, "C4": -0.18, "C5": -0.01, "C6": -0.02, "C7": -0.01, "C8": -0.01, "C9": 0.0, "C10": -0.18, "C11": -0.02, "C12": -0.02, "C13": -0.18, "C14": -0.29}, "mean_basin_volumes_Å3": {"C": 10.7, "H": 6.6, "S": 25.3}}, "structure": {"cell": {"a": 8.56, "b": 9.405, "c": 9.489, "alpha": 73.57, "beta": 62.96, "gamma": 65.23}, "sites": [["C", "2i", 0.007, 0.4512, 0.4555], ["C", "2i", 0.0089, 0.1892, 0.07], ["C", "2i", 0.0385, 0.7576, 0.6375], ["C", "2i", 0.0447, 0.3301, 0.2225], ["C", "2i", 0.0702, 0.3025, 0.0758], ["C", "2i", 0.0735, 0.898, 0.791], ["C", "2i", 0.0961, 0.8726, 0.6442], ["C", "2i", 0.4164, 0.427, 0.7023], ["C", "2i", 0.4242, 0.8456, 0.1247], ["C", "2i", 0.4492, 0.279, 0.671], ["C", "2i", 0.4585, 0.6973, 0.0933], ["C", "2i", 0.4622, 0.438, 0.821], ["C", "2i", 0.4722, 0.8573, 0.2416], ["C", "2i", 0.4902, 0.0448, 0.5498], ["H", "2i", 0.0249, 0.1712, 0.9556], ["H", "2i", 0.1225, 0.9855, 0.7946], ["H", "2i", 0.135, 0.3697, 0.9674], ["H", "2i", 0.1603, 0.9405, 0.5359], ["H", "2i", 0.3566, 0.5326, 0.6345], ["H", "2i", 0.3582, 0.9513, 0.0607], ["H", "2i", 0.4203, 0.689, 0.0024], ["H", "2i", 0.4381, 0.5537, 0.8431], ["S", "2i", 0.0682, 0.7117, 0.4591], ["S", "2i", 0.1087, 0.4734, 0.2462], ["S", "2i", 0.3942, 0.251, 0.5269], ["S", "2i", 0.443, 0.0373, 0.2868]], "relaxed_in": "r²SCAN+rVV10", "starting_structure": "a measured one from the Crystallography Open Database"}, "ground_state": {"method": "r²SCAN+rVV10", "program": "our DFT code", "energy_above_hull_meV_per_atom": 199, "magnetic_order": "none"}, "run_times": {"this_property": ["Our DFT code, r²SCAN+rVV10 single point with Bader charges (52 atoms, 80 k-points): 39 s on 16 vCPUs (Intel Xeon)."]}}